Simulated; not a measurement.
{"formula": "Sc6SnBi2Te3", "space_group": "C2/m", "property": "plasma frequency and Fermi velocity", "method": {"name": "r²SCAN+rVV10", "program": "The DFT code and BoltzTraP2 26.3.1", "known_error": "In our tests on 28 metals, its plasma frequencies missed the measured ones by 13% in the median and were mostly too high, most of all in the magnets Fe and FeSn, at 1.7 and 2.6 times the measured."}, "notes": ["BoltzTraP2 interpolated the bands from 481 irreducible k-points. The sums over the Fermi surface are at 300 K, without spin–orbit coupling. The plasma frequency is Drude's, unscreened. All electrons are taken to have one mean free path λ, which isn't calculated. Correlations that make electrons heavier are left out."], "values": {"plasma_frequency_eV": 3.5, "rms_fermi_velocity_1e5_m_per_s": 5.7, "resistivity_times_mean_free_path_1e-16_ohm_m2": 23.7, "lowest_plasma_frequency_eV": 3.4, "highest_plasma_frequency_eV": 3.6, "resistivity_times_mean_free_path_along_best_axis_1e-16_ohm_m2": 23.3, "resistivity_times_mean_free_path_along_worst_axis_1e-16_ohm_m2": 24.5}, "structure": {"cell": {"a": 18.222, "b": 4.175, "c": 8.373, "beta": 103.36}, "sites": [["Sc", "4i", 0.1613, 0, 0.0817], ["Sc", "4i", 0.1671, 0, 0.5814], ["Sc", "4i", 0.4997, 0, 0.238], ["Sn", "2a", 0, 0, 0], ["Bi", "4i", 0.3335, 0, 0.6667], ["Te", "2c", 0, 0, 0.5], ["Te", "4i", 0.3316, 0, 0.1665]], "relaxed_in": "r²SCAN+rVV10", "starting_structure": "a calculated one from the Alexandria database"}, "ground_state": {"method": "r²SCAN+rVV10", "program": "dft", "energy_above_hull_meV_per_atom": 30, "magnetic_order": "none"}, "notes_on_the_results": {"notes": ["The plasma frequency is 3.60 eV at 7° from the normal to the bc plane, 3.49 along b and 3.40 at 7° from c, with a root mean square of 3.50. On their own k-mesh, these sums have 0.37 states per eV and atom at the Fermi level.", "The resistivity times λ is 23.3 × 10⁻¹⁶ Ω m² along b, 23.4 at 19° from [101] and 24.5 at 22° from [10−1], with a harmonic mean of 23.7."]}, "run_times": {"this_property": ["r²SCAN+rVV10 single point with band energies, 5 runs (12 atoms, 160 k-points): from 16 s (bands at 80 k-points) to 29 s (bands at 481 k-points) on 16 vCPUs (AMD EPYC), summing to 2.0 min.", "BoltzTraP2, band interpolation and Boltzmann transport, 3 runs (12 atoms, 7 bands): from 3 s (80 irreducible k-points) to 3 s (481 irreducible k-points) on 4 vCPUs (Intel Xeon), summing to 9 s.", "Together these used 33 vCPU-minutes."]}}